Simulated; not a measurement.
{"formula": "Nb14WRh", "space_group": "Cmmm", "property": "electric field gradients and quadrupole couplings", "method": {"name": "r²SCAN", "program": "dft", "known_error": "In our tests on 74 crystals, 83 quadrupole couplings of various elements lay typically 10% from the measured ones, and within 25% four times in five, though small ones can be far off."}, "notes": ["The gradients are for atoms at rest. Vzz is the tensor's principal value of largest size. A coupling is the size of eQVzz/h, for the isotope's tabulated quadrupole moment Q (Stone, IAEA, INDC(NDS)-0833, 2021). A site's number counts its element's sites in the structure's order.", "Spin–orbit coupling is left out, which can move the gradients at and beside W. In our tests it moved some heavy elements' by next to nothing, and Bi's in Bi₂Se₃ by over half.", "We haven't compared a gradient at W with measurement, so the known error doesn't cover it."], "caution": "Some of these results are doubtful; see the notes after them.", "values": {"sites": {"Nb1": {"Vzz_1e21_V_per_m2": -1.14, "asymmetry": 0.17, "Vzz_axis": "along c", "isotope": "93Nb", "quadrupole_coupling_size_MHz": 8.84, "highest_NQR_line_MHz": 1.47}, "Nb2": {"Vzz_1e21_V_per_m2": 1.15, "asymmetry": 0.56, "Vzz_axis": "along a", "isotope": "93Nb", "quadrupole_coupling_size_MHz": 8.93, "highest_NQR_line_MHz": 1.45}, "Nb3": {"Vzz_1e21_V_per_m2": -0.96, "asymmetry": 0.71, "Vzz_axis": "at 56° to its shortest bond (to Nb)", "isotope": "93Nb", "quadrupole_coupling_size_MHz": 7.44, "highest_NQR_line_MHz": 1.19}, "Nb4": {"Vzz_1e21_V_per_m2": -4.72, "asymmetry": 0.47, "Vzz_axis": "towards a neighbouring W", "isotope": "93Nb", "quadrupole_coupling_size_MHz": 36.5, "highest_NQR_line_MHz": 5.97}, "Nb5": {"Vzz_1e21_V_per_m2": 4.22, "asymmetry": 0.03, "Vzz_axis": "at 50° to its shortest bond (to Nb)", "isotope": "93Nb", "quadrupole_coupling_size_MHz": 32.7, "highest_NQR_line_MHz": 5.44}, "Nb6": {"Vzz_1e21_V_per_m2": -1.49, "asymmetry": 0.69, "Vzz_axis": "at 18° to its shortest bond (to W)", "isotope": "93Nb", "quadrupole_coupling_size_MHz": 11.6, "highest_NQR_line_MHz": 1.85}, "W": {"Vzz_1e21_V_per_m2": 21.6, "asymmetry": 0.28}, "Rh": {"Vzz_1e21_V_per_m2": -2.66, "asymmetry": 0.54}}}, "structure": {"cell": {"a": 6.525, "b": 9.355, "c": 9.19}, "sites": [["Nb", "2a", 0, 0, 0], ["Nb", "2b", 0.5, 0, 0], ["Nb", "4e", 0.25, 0.25, 0], ["Nb", "4f", 0.25, 0.25, 0.5], ["Nb", "8n", 0, 0.2501, 0.2527], ["Nb", "8o", 0.2523, 0, 0.2575], ["W", "2c", 0.5, 0, 0.5], ["Rh", "2d", 0, 0, 0.5]], "relaxed_in": "r²SCAN", "starting_structure": "a calculated one from the Alexandria database"}, "ground_state": {"method": "r²SCAN", "program": "dft", "energy_above_hull_meV_per_atom": 13, "magnetic_order": "none"}, "notes_on_the_results": {"notes": ["At Nb1, a coarser mesh of k-points changes the gradient by 16%.", "At Nb2, a coarser mesh of k-points changes the gradient by 13%.", "At Nb3, a coarser mesh of k-points changes the gradient by 7%.", "At Nb6, a coarser mesh of k-points changes the gradient by 6%.", "By Löwdin's projections, Nb4's d orbitals hold 4.28 electrons, and dxy + dx²−y² − (dxz + dyz)/2 − dz² is +0.02, with z along the axis of Vzz; Nb5's d orbitals hold 4.38 electrons, and dxy + dx²−y² − (dxz + dyz)/2 − dz² is −0.01, with z along the axis of Vzz; Nb6's d orbitals hold 4.31 electrons, and dxy + dx²−y² − (dxz + dyz)/2 − dz² is −0.01, with z along the axis of Vzz. These counts move charge from anions to cations, so they compare only between sites with like neighbours, and to about 0.03 electron. A positive imbalance makes Vzz more positive, but uneven p orbitals, which aren't counted, often outweigh it.", "At W and Rh, a coarser mesh of k-points may change the gradient by up to a quarter, or by 0.04 × 10²¹ V/m² where it is small."]}, "run_times": {"this_property": ["r²SCAN single point with electric field gradients, 2 runs (16 atoms): 9 s (360 k-points) and 25 s (847 k-points) on 16 vCPUs (AMD EPYC).", "r²SCAN single point (16 atoms, 800 k-points): 43 s on 16 vCPUs (AMD EPYC).", "Together these used 21 vCPU-minutes."]}}